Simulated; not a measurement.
{"formula": "UCoGe", "space_group": "Pnma", "property": "electric field gradients and quadrupole couplings", "method": {"name": "r²SCAN", "program": "dft", "known_error": "In our tests on 74 crystals, none a known magnet or with a U, 83 quadrupole couplings lay typically 10% from the measured ones, but small ones can be far off, and in four salts with nearly degenerate d orbitals Fe's Mössbauer splittings were mostly 1.6 to 3 times too large."}, "notes": ["The gradients are for atoms at rest. Vzz is the tensor's principal value of largest size. A coupling is the size of eQVzz/h, for the isotope's tabulated quadrupole moment Q (Stone, IAEA, INDC(NDS)-0833, 2021).", "Spin–orbit coupling is left out, which can move the gradients at and beside U. In our tests it moved some heavy elements' by next to nothing, and Bi's in Bi₂Se₃ by over half.", "The gradients are those of the magnetic state, whose order, uneven filling of the orbitals or slight distortion can give a site a gradient or an asymmetry that the structure's symmetry forbids. Where it makes a site's atoms differ, the largest is given. An NQR line leaves out the hyperfine field of that order, which would split it.", "The remaining notes are on the crystal's structure and ground state.", "A partly filled 5f shell has several states in r²SCAN, and a calculation can end in one that is up to 0.1 eV per atom above the lowest, with another gap and another ranking of the magnetic orders. In our tests, r²SCAN's volumes for metals with moments on uranium ran from 4% too small to 7% too large.", "DFT can miss strong correlation in the 5f bands of uranium, so the real states at the Fermi level may be quite different.", "r²SCAN can give a metal moments that are too large, or that the real one lacks, and can choose the wrong order."], "caution": "Some of these results are doubtful; see the notes after them.", "values": {"sites": {"U": {"Vzz_1e21_V_per_m2": null}, "Co": {"Vzz_1e21_V_per_m2": 5.94, "asymmetry": 0.32, "Vzz_axis": "at 83° to its shortest bond (to Ge)", "isotope": "59Co", "quadrupole_coupling_size_MHz": 60.3, "highest_NQR_line_MHz": 12.8}, "Ge": {"Vzz_1e21_V_per_m2": 4.36, "asymmetry": 0.09, "isotope": "73Ge", "quadrupole_coupling_size_MHz": 20.7, "highest_NQR_line_MHz": 3.44}}}, "structure": {"cell": {"a": 6.91, "b": 4.267, "c": 7.179}, "sites": [["U", "4c", 0.0085, 0.25, 0.2175], ["Co", "4c", 0.281, 0.25, 0.9208], ["Ge", "4c", 0.2014, 0.25, 0.5879]], "relaxed_in": "r²SCAN", "starting_structure": "a calculated one from the Materials Project"}, "ground_state": {"method": "r²SCAN", "program": "dft", "energy_above_hull_meV_per_atom": 0, "magnetic_order": "ferrimagnetic", "kind_of_order_is_decided_in_this_method": false}, "notes_on_the_results": {"notes": ["In 10²¹ V/m², Vzz comes out as +9.74 (asymmetry 0.21) at U. That isn't given as a value, since the f shell may be partly filled, and this calculation can't be relied on for which of its orbitals are filled.", "By Löwdin's projections, Co's d orbitals hold 7.76 electrons, and dxy + dx²−y² − (dxz + dyz)/2 − dz² is +0.05, with z along the axis of Vzz. These counts move charge from anions to cations, so they compare only between sites with like neighbours, and to about 0.03 electron. A positive imbalance makes Vzz more positive, but uneven p orbitals, which aren't counted, often outweigh it.", "At Ge, a coarser mesh of k-points may change the gradient by up to a quarter, or by 0.04 × 10²¹ V/m² where it is small.", "The remaining notes are on the crystal's structure and ground state.", "The ground state's moments on uranium are the spins alone, without the orbital moments that spin–orbit coupling brings. The real moments on uranium, and their order, may be quite different, and in many such metals they vanish.", "The magnetic order is undecided, since the lowest states are too close to rank with confidence."]}, "run_times": {"this_property": ["r²SCAN single point with electric field gradients, 2 runs (12 atoms, spin-polarised): 75 s (400 k-points) and 2.5 min (924 k-points) on 16 vCPUs (AMD EPYC).", "r²SCAN single point (12 atoms, 432 k-points, spin-polarised): 72 s on 16 vCPUs (AMD EPYC).", "Together these used 80 vCPU-minutes."]}}